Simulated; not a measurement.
{"formula": "KBeAsO4", "space_group": "I-4", "property": "effective masses", "method": {"name": "r²SCAN without spin–orbit coupling or phonons, as the bare bands' conductivity masses, averaged over each edge's carriers at 300 K", "program": "The DFT code and BoltzTraP2 26.3.1", "known_error": "We have no test on bands as narrow as its holes', whose masses depend strongly on the functional, and whose real carriers often hop as small polarons, while in our tests the electrons' masses of 12 semiconductors were 8% off HSE06's."}, "notes": ["A carrier's mass is the harmonic mean over directions.", "The distance to the next band is the least at one k-point, among the states within 0.1 eV of the edge.", "The remaining notes are on the crystal's structure and ground state.", "The gap in r²SCAN is typically 20 to 30% too narrow, by our tests."], "caution": "The crystal's structure or ground state is in some doubt; see the notes after the results.", "structure": {"cell": {"a": 5.197, "c": 7.205}, "sites": [["K", "2a", 0, 0, 0], ["Be", "2c", 0, 0.5, 0.25], ["As", "2b", 0, 0, 0.5], ["O", "8g", 0.0956, 0.2487, 0.3675]], "relaxed_in": "r²SCAN", "starting_structure": "a calculated one from the Alexandria database"}, "values": {"electron_mass_mₑ": 0.57, "electron_masses_by_direction_mₑ": {"in the ab plane": 0.58, "along c": 0.54}, "electron_density_of_states_mass_mₑ": 0.56, "effective_density_of_conduction_states_at_300_K_per_cm3": 1.1e+19, "conduction_bottom_at": "Γ", "distance_to_the_next_conduction_band_eV": 3.37, "hole_mass_mₑ": 4.2, "hole_masses_by_direction_mₑ": {"in the ab plane": 4.4, "along c": 3.7}, "hole_density_of_states_mass_mₑ": 6.2, "effective_density_of_valence_states_at_300_K_per_cm3": 3.9e+20, "valence_top_at": "Γ", "distance_to_the_next_valence_band_eV": 0.0}, "ground_state": {"method": "r²SCAN", "program": "dft", "energy_above_hull_meV_per_atom": 14, "magnetic_order": "none"}, "notes_on_the_results": {"notes": ["Two bands meet at the valence top, to within 5 meV.", "The remaining notes are on the crystal's structure and ground state.", "The crystal lies 14 meV per atom above another structure of this formula, one built by analogy with a form of KBePO₄, in space group Pna2_1."]}, "run_times": {"this_property": ["r²SCAN single point with band energies, 5 runs (7 atoms, 108 k-points): from 5 s (bands at 78 k-points) to 13 s (bands at 320 k-points) on 4 vCPUs (AMD EPYC), summing to 47 s.", "BoltzTraP2, band interpolation and Boltzmann transport (7 atoms, 4 bands, 549 irreducible k-points): 10 s on 4 vCPUs (AMD EPYC).", "Together these used 3.8 vCPU-minutes."]}}